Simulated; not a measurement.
{"step": "H2* + Cl* → HCl* + H*", "covered_by": "Cl*, 12 in the cell, or 8.9 a nm²", "face": "Mo₃Si(110)", "about": "Part of a network of reactions for the thermal atomic layer deposition of Mo3Si on itself. The slab was cut from the crystal at rev-vdW-DF2's lattice (a = 4.891 Å), and is 6.7 Å thick, with its lowest 44% of atoms held and Si outermost. In rev-vdW-DF2 it had the lowest surface energy of 15 endings of 5 low-index faces that aren't polar, each in its smallest cell, at chemical potentials midway between those of the film's equilibria with its two neighbouring solids. In rev-vdW-DF2's tests of this slab with Cl, CO and an adatom, a finer k-mesh than the energies' moved an energy of adsorption by up to 0.008 eV (0.5%), a wider cell (where the site was the same) by 0.005 eV (0.3%), and more held layers by 0.05 eV (3.1%), where the percentages are of those energies' mean size.", "method": "Plane-wave PAW DFT in our DFT code. rev-vdW-DF2 made the structures and vibrations, from starts that learned potentials proposed, and r²SCAN+rVV10, optB88-vdW and RPBE are single points on those structures. optB88-vdW is close kin to rev-vdW-DF2, so their agreement shows little. RPBE has no dispersion, so it binds large fragments too weakly, to the slab and to each other. A star marks what is adsorbed. Energies are electronic, with no zero-point energy unless they say so. PET-MAD ran with D3 dispersion. The slab is Mo48Si24, with its lowest 32 atoms held, in a cell of 1.35 nm² by 25 Å, with a dipole correction. Its k-mesh is 2×2 shifted for structures and 3×3 shifted for energies, which are extrapolated from a Gaussian smearing of 0.2 eV. Each energy had a search for lower electronic states. rev-vdW-DF2's also tested for a magnet, and the other methods have spin only where it found one. In a bond or a structure the slab's atoms are marked (s) and the layer's (l), and z is from the slab's highest atom under the layer alone. Atoms count as bonded within 1.22 times the sum of their covalent radii plus 0.1 Å, and hollows of different stacking aren't told apart. Wavenumbers are with the slab held still, so by the reduced mass the stretch of a bond to one of its atoms is too low, by up to about half where that atom is much the lighter. The layer is held still too, so the stretch of a heavy atom's bond to one of its light atoms can be several times too low. The layer's copies are spectators, and whatever the equation names is added to them. Every structure has that same count, which stay whole on the slab but are arranged anew, and its energy is taken against the layer alone, as its own search arranged it, which needn't be the lowest way. What is added can squeeze the spectators into the rest of a small cell, which can cost more than on a wide face at this coverage. Only a metal atom that is added, bare or in a complex, may bond to spectators, and not if one of its ligands is their like. Any other bond to one counts as another species, and so as another step. Whether such a layer would form, or last at a process's temperature, isn't tested here. Each reactant and product is at its lowest found, in a cell of its own with the whole layer. But H2* was sought by landing the free molecule, so a lower form may lie behind a barrier. A path may pass through such a form, and the values still count from the given one.", "the_layer_alone_in_rev-vdW-DF2": {"copies_by_their_bonds": {"Cl to 1 Mo": 4, "Cl to 1 Si": 4, "Cl to 1 Mo and 1 Si": 4}}, "search": "The learned potential PET-MAD began 18 scans and 40 guesses with the bonds half made, tried tops in 64 further arrangements of the spectators, and refined the lowest. DFT tried 3 of its lowest paths, and a lower one may exist. Moves between sites, of the spectators too, are taken to be faster than the step.", "known_errors": ["Against 15 barriers of small molecules on Ru, Rh, Ir and NiAl, derived from measurements (three are those of functionals that match molecular beams, one of them RPBE), the mean absolute error was 0.41 eV (46% of the mean size) in rev-vdW-DF2, 0.50 (55%) in r²SCAN+rVV10, 0.35 (39%) in optB88-vdW and 0.16 (18%) in RPBE. On average rev-vdW-DF2 put the 7 from the gas 0.56 eV (77%) too low, the 5 splittings on the surface 0.29 eV (31%) too low and the 3 recombinations 0.28 eV (22%) too high. In rev-vdW-DF2, 29 differences between them of over 0.2 eV (0.87 on average) were 58% off, and 86% had the right sign. So rev-vdW-DF2 missed our pass mark (0.2 eV and 25%, with differences under 50% off and 85% right in sign). RPBE met it. Trends between faces are barely tested. No measured case had a halogen, a precursor or a large ligand, or was on Mo or a silicide.", "That check is of clean faces. Among spectators only two values were checked, water's binding among O on Ru and CO's barrier to burning among O on Rh (with 0.44 of a layer, against the measured 0.5), and the mean absolute error was 0.18 eV (20% of the mean size) in rev-vdW-DF2, 0.33 (37%) in r²SCAN+rVV10, 0.18 (21%) in optB88-vdW and 0.27 (30%) in RPBE. These are too few for a pass.", "A lower arrangement may exist. A fragment that is no step's reactant has seldom had such a start.", "Of 161 random states and tops on covered faces, a search twice as long from another seed found one lower by over 0.1 eV for 29 (18%), by 1.12 eV at most, and only a higher one for 25. It found one for 1 of the 2 that had none.", "In 14 random cases with no spin in the narrower cells, VASP's r²SCAN+rVV10 gave the saddles' heights over their two ends within 0.008 eV of this program's on average (1.0% of their mean size), and 0.04 eV at worst."], "outcome": "The top is a saddle that was converged on DFT's forces, with a negative curvature along its mode. DFT relaxations from its two sides gave the structures before and after it. Those could stop at 0.05 eV/Å, so either may be a shelf and no true minimum.", "top_above_the_reactants_eV": {"covered": {"rev-vdW-DF2": 0.88, "r²SCAN+rVV10": 0.87, "optB88-vdW": 0.91, "RPBE": 1.14, "range": "0.27 eV, 28% of their mean size (0.04 eV without RPBE)"}, "clean": {"rev-vdW-DF2": 1.01, "r²SCAN+rVV10": 1.12, "optB88-vdW": 0.99, "RPBE": 0.91}}, "top_above_the_products_eV": {"covered": {"rev-vdW-DF2": 1.38, "r²SCAN+rVV10": 1.6, "optB88-vdW": 1.37, "RPBE": 2.19, "range": "0.82 eV, 50% of their mean size (0.23 eV without RPBE)"}, "clean": {"rev-vdW-DF2": -0.05, "r²SCAN+rVV10": 0.06, "optB88-vdW": -0.12, "RPBE": -0.11}}, "reaction_energy_eV": {"covered": {"rev-vdW-DF2": -0.51, "r²SCAN+rVV10": -0.74, "optB88-vdW": -0.46, "RPBE": -1.05, "range": "0.59 eV, 86% of their mean size (0.28 eV without RPBE)", "signs": "agree"}, "clean": {"rev-vdW-DF2": 1.06, "r²SCAN+rVV10": 1.06, "optB88-vdW": 1.11, "RPBE": 1.02}}, "rise_of_the_top_from_the_clean_face_eV": {"rev-vdW-DF2": 1.38, "r²SCAN+rVV10": 1.32, "optB88-vdW": 1.46, "RPBE": 2.0, "range": "0.68 eV, 44% of their mean size (0.14 eV without RPBE)", "signs": "agree"}, "rates": {"about": "By transition-state theory, at kT/h over the highest in free energy of the top and the two sides, with no tunnelling, diffusion or count of equivalent paths. Where two fragments meet, a constant is per site, and is to be multiplied by both coverages. The adsorbate's atoms vibrate harmonically on a rigid slab, with imaginary modes and those under 50 cm⁻¹ raised to that, which understates the entropy of what is loosely bound. They leave out the layer's own vibrations and the entropy of its arrangements.", "°C": [200, 300, 400], "forward": {"rev-vdW-DF2_zero_point_change_to_the_top_eV": 0.1, "rev-vdW-DF2_prefactor_over_the_top_at_300_°C_per_s": "1.5e+10", "log10_rate_constant_per_s": {"rev-vdW-DF2": [-0.1, 1.6, 2.7], "r²SCAN+rVV10": [0.0, 1.6, 2.8], "optB88-vdW": [-0.5, 1.2, 2.4], "RPBE": [-2.9, -0.8, 0.7], "range": [2.9, 2.4, 2.1], "range_without_RPBE": [0.5, 0.4, 0.4]}}, "backward": {"rev-vdW-DF2_zero_point_change_to_the_top_eV": 0.06, "rev-vdW-DF2_prefactor_over_the_top_at_300_°C_per_s": "1.7e+11", "log10_rate_constant_per_s": {"rev-vdW-DF2": [-4.1, -1.4, 0.4], "r²SCAN+rVV10": [-6.4, -3.4, -1.2], "optB88-vdW": [-3.9, -1.3, 0.5], "RPBE": [-12.7, -8.5, -5.6], "range": [8.8, 7.2, 6.1], "range_without_RPBE": [2.5, 2.1, 1.7]}}}, "in_rev-vdW-DF2": {"apart": {"H2*": "it lies clear of the slab", "Cl*": "Cl to 1 Mo", "HCl*": "it lies clear of the slab", "H*": "H to 2 Mo"}, "along_the_path": {"before": {"eV_against_the_top_on_the_structures_mesh": -0.89, "parting_H1–H2_Å": 0.75, "forming_H1–Cl3_Å": 3.1, "bonded": "Cl to 1 Mo"}, "top": {"eV_against_the_top_on_the_structures_mesh": 0.0, "parting_H1–H2_Å": 1.76, "forming_H1–Cl3_Å": 1.32, "bonded": "H to 1 Si; Cl to 1 Mo"}, "after": {"eV_against_the_top_on_the_structures_mesh": -0.04, "parting_H1–H2_Å": 2.29, "forming_H1–Cl3_Å": 1.32, "bonded": "H to 1 Si; Cl to 1 Mo"}}, "at_the_top": {"bonds_to_the_slab_Å": {"H2–Si(s)": [1.5], "Cl3–Mo(s)": [2.6]}, "own_bonds_Å": {"H1–Cl3": 1.32}, "bader_charge_e": -0.57, "bader_charges_e": {"H1": 0.3, "H2": -0.6, "Cl3": -0.27}, "work_function_eV": {"the_layer_alone": 5.84, "with_it": 5.45}, "wavenumbers_cm-1": "296i 104 155 180 594 721 815 2006 2488", "to_the_nearest_spectators_Å": ["H1–Cl(l) 2.50", "H2–Cl(l) 2.75", "H2–Cl(l) 2.76"], "structure_Å": "H1 0.00 0.00 2.14; H2 1.52 0.36 1.32; Cl3 -1.16 0.59 1.90; Si(s) 1.25 -0.10 -0.08; Mo(s) -1.27 0.43 -0.69; Cl(l) 0.89 -2.17 1.29; Cl(l) 2.34 2.98 1.52; Cl(l) 4.16 0.02 2.06"}}, "notes": ["H2* is bound differently on the clean face (H to 1 Mo (×2)), so the two faces' values are of unlike states.", "Where a top lies below the reactants or the products, the barrier is only the rise to the higher of those."], "doubts": ["Some of these results are doubtful; see the notes after them."], "notes_on_the_results": {"doubts": ["In rev-vdW-DF2 the minimum just after the top is shallow, and lies about 1.35 eV above the products' own states. The way on from there wasn't followed, so the barrier may be too low."]}, "run_times": ["a search for a fragment's layers with the learned potential PET-MAD (92 atoms): 3,029 s on 16 vCPUs (AMD EPYC).", "anneals by molecular dynamics, and relaxations with a learned potential, and not DFT (84 atoms): 100 s on one shared H100.", "relaxations with a learned potential, and not DFT (84 atoms): 2 s on one shared H100.", "rev-vdW-DF2 relaxation of a slab in our DFT code, 5 runs (84 atoms): 75 to 112 s each on 16 vCPUs (AMD EPYC).", "rev-vdW-DF2 single point on a slab in our DFT code, with a search for lower electronic states, 4 runs (84 to 87 atoms): 36 to 306 s each on 16 vCPUs (AMD EPYC).", "a search for a fragment's poses with the learned potential PET-MAD (74 atoms): 199 s on 16 vCPUs (AMD EPYC).", "a search for a step's saddles with the learned potential PET-MAD, 2 runs (75 to 87 atoms): 1,603 to 4,223 s each on 16 vCPUs (AMD EPYC, Intel Xeon).", "a search for a fragment's poses among spectators with the learned potential PET-MAD (86 atoms): 482 s on 16 vCPUs (AMD EPYC).", "rev-vdW-DF2 search for a saddle and its ends in our DFT code, with the learned potential PET-MAD choosing the steps (87 atoms): 1,056 s on 16 vCPUs (AMD EPYC).", "r²SCAN+rVV10 single point on a slab in our DFT code, with a search for lower electronic states, 2 runs (84 to 87 atoms): 141 to 381 s each on 16 vCPUs (AMD EPYC, Intel Xeon).", "optB88-vdW single point on a slab in our DFT code, with a search for lower electronic states, 2 runs (84 to 87 atoms): 81 to 96 s each on 16 vCPUs (AMD EPYC, Intel Xeon).", "RPBE single point on a slab in our DFT code, with a search for lower electronic states, 2 runs (84 to 87 atoms): 39 to 47 s each on 16 vCPUs (AMD EPYC).", "rev-vdW-DF2 force constants of an adsorbate by finite differences in our DFT code (87 atoms): 285 s on 16 vCPUs (AMD EPYC)."]}